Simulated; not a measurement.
{"film": "amorphous InGaZnO₄ (cooled at 3 K/ps)", "defect": "one H in an oxygen vacancy", "method": "Plane-wave PAW DFT in VASP 6.6.1, with the potentials In_d, Ga_d_GW, Zn, O and H, at 450 eV, in a periodic amorphous cell of about 72 metal atoms, made self-consistent at the one k-point (¼, ¼, ¼). Each run begins with a rough one in PBEsol, which in a charged cell gives a BRMIX warning, as it starts from neutral atoms. Every run is a single point at a structure that r²SCAN relaxed in our DFT code, in a cell that a learned potential had quenched. A defect's structure is a minimum from a search about one site. It needn't be the lowest there, nor its charge the stable one. The cell has one defect for about 100 O, and a uniform background cancels any charge. Its O are matched to the perfect film's by the least movement, which also names any vacant site, and a distance from the defect is from the nearest of that site and its H. r²SCAN and LAK are meta-GGAs, and HSE06 is a screened hybrid. A shift is a core electron's binding energy, as XPS sees it, less its element's mean in the perfect cell. An initial-state shift has no hole, and is that of the depth of r²SCAN's 1s level, for the metals too. A shift with the hole comes from the cost in total energy of taking an electron from one atom's O 1s, In 3d, Ga 2p or Zn 2p shell and out of the cell, while the valence electrons relax, without spin, and the atoms and the other core electrons are held. That cost less the 1s level's depth is set against its mean over eight O, or two atoms of that metal, drawn at random from the perfect cell, and the difference is added to the initial-state shift. A defect's cell is aligned with the perfect one on the levels of the half of the atoms that lie furthest from the defect. The atoms described are any hydroxyl's O, the nearest metal to any H on metal and, where electrons are trapped, the nearby metal or pair of metals whose spheres gain most s electrons in r²SCAN. Beside an H, those must also match the metals that hold the electrons in our DFT code. If that leaves no O or no metal, the most changed one is added, which is that within 4 Å whose 1s level the defect moves most, up or down. In, Ga and Zn count as bonded to O within 2.65, 2.35 and 2.5 Å, and to H within 2.45, 2.2 and 2.25, and H to O within 1.3.", "film's_making": "The film is modelled by 8 cubic, periodic and stoichiometric cells of 168 atoms, with no surface and no hydrogen of their own. A learned potential cooled each from a melt, at 3 K/ps from 1,900 to 700 K, at no pressure. r²SCAN relaxed the cells to zero pressure, though a cube keeps a shear stress of about 1 GPa, and aged them: it put a vacancy (neutral, and +2) or a proton at each O, or a hydride beside each metal atom, relaxed, undid that and relaxed again, and kept any form that was over 0.04 eV lower with no O–O or metal–metal bond. A wider search can still find lower ones. A sputtered or ALD film isn't made so, and its structure may differ.", "known_errors": "An initial-state shift can have the wrong sign beside a defect: in our first 450 or so defects, r²SCAN's hole added 0.4 to 1.0 eV at a hydroxyl, and took 0.3 to 1.0 eV from a metal with trapped electrons, 0.2 ± 0.1 from a hydride's metal and 0.1 ± 0.2 from an O beside a vacancy. Beside a charged defect that was alone, with no free carriers, the shifts would be roughly 0.2 eV higher for each positive charge and lower for each negative one, which can be 100% of them, and that isn't added. The few drawn atoms leave the zero of the shifts with a hole unsure by about 0.04 eV, or 8% of a shift of 0.5 eV. In five defects' cells, a cutoff of 600 eV or four k-points moved r²SCAN's shifts by at most 0.01 eV, or 2% of their mean size. Between gases, such shifts were within about 5% of those of PySCF with all electrons, though each metal had only two or three gases. No larger cell was tried, and no second code has repeated a film.", "lab_check": "Against hydroxyls' measured O 1s shifts in eight crystalline hydroxides and oxyhydroxides, r²SCAN's were 14% (0.16 eV) off on average, mostly too small, which passes our bar of 25%. LAK's and HSE06's were 12% off. In amorphous InGaZnO₄, ZnGa₂O₄ and ZnAl₂O₄, seven separations of O 1s from a metal's line, less the same in that metal's own oxide, were 92% (0.23 eV) off in r²SCAN, which misses that bar, though the sources themselves scatter by 0.1 to 0.3 eV. The shifts of metal–metal bonds in GaSe and InSe had the right sign and were 33% too small, but are too few for a test. No shift at a vacancy or a hydride was checked.", "series": "XPS shifts: single H atoms in oxygen vacancies in amorphous InGaZnO₄ (cooled at 3 K/ps)", "cell": {"name": "cell 8, site 156", "atoms_with_no_defect": "In24 Ga24 Zn24 O96", "side_Å": 12.8, "film's_density_g/cm³": 5.88}, "charge": "+1", "hydrogen_is": "H on metal", "metals_about_the_vacant_site_in_the_perfect_film": "In3Zn", "atoms_within_4_Å_of_the_defect_or_described_below,_by_their_numbers_in_this_cell,_xyz_in_Å": "the vacant site: -0.41 -0.07 -0.08; H 167: 0.00 0.00 0.00; Zn 69: 0.32 1.54 0.76; In 18: 0.50 -1.85 -0.18; In 21: -2.44 -0.76 1.55; O 143: -1.68 -2.46 0.29; O 101: 0.86 -1.15 -2.34; O 126: 1.74 0.77 2.01; O 85: -3.20 0.09 -0.32; O 83: -0.99 0.30 2.74; O 114: 0.96 -1.98 1.95; O 131: -1.35 2.49 1.11; O 118: -1.17 2.19 -1.86; Ga 35: 0.69 -0.45 2.97; O 84: 1.65 1.37 -2.24; In 2: -0.18 0.69 -3.08; Ga 36: 2.57 -0.25 -1.80; O 134: 2.74 -1.65 -0.50; In 9: -2.76 2.24 -0.48; O 103: 1.01 3.32 0.19; Ga 32: -3.31 -0.48 -2.09; O 112: -1.98 -0.29 -3.33; Ga 43: 1.65 3.05 -1.50; O 160: 0.63 -3.80 -0.95", "atoms": [{"line": "O 1s of atom 143", "is": "the most changed O within 4 Å", "neighbours_(and_how_many_O_each_metal_has)": "Ga at 1.94 Å (5 O), Zn at 2.06 Å (4 O), In at 2.25 Å (5 O), In at 2.31 Å (5 O)", "from_the_defect_Å": 2.73, "in_the_perfect_film": "Ga at 1.91 Å (5 O), Zn at 2.01 Å (4 O), In at 2.26 Å (6 O), In at 2.35 Å (6 O)", "moved_from_there_Å": 0.11, "initial-state_shift_in_r²SCAN_eV": 0.36, "of_which_the_change_from_the_perfect_film_eV": 0.27, "shift_with_the_hole_eV": {"r²SCAN": 0.17, "LAK": 0.17, "HSE06": 0.16}}, {"line": "Zn 2p of atom 69", "is": "the nearest metal to an H on metal", "neighbours": "O at 1.95, 2.00 and 2.05 Å; H at 1.75 Å; nearest metal Ga at 2.94 Å", "from_the_defect_Å": 1.75, "in_the_perfect_film": "O at 1.97, 1.98, 2.01 and 2.07 Å; nearest metal Ga at 2.94 Å", "moved_from_there_Å": 0.07, "initial-state_shift_in_r²SCAN_eV": 0.57, "of_which_the_change_from_the_perfect_film_eV": 0.68, "shift_with_the_hole_eV": {"r²SCAN": 0.14, "LAK": 0.13, "HSE06": 0.12}}], "other_atoms_within_4_Å": {"columns": "the atom (and its neighbours), its distance from the defect in Å, its initial-state shift in r²SCAN, and the change in that from the perfect film, in eV", "rows": ["In 18 (5 O and 1 H, was 6 O) 1.92 0.39 0.35", "In 21 (5 O, was 6 O) 2.69 0.38 0.01", "O 101 (In2Ga2) 2.75 -0.17 0.03", "O 126 (Ga2Zn) 2.77 0.09 0.07", "O 85 (In3Ga) 2.80 0.41 0.03", "O 83 (In2Ga) 2.90 0.03 0.19", "O 114 (In2Ga) 2.94 0.19 0.00", "O 131 (In2Zn2) 2.97 -0.42 0.17", "O 118 (In3) 2.97 -0.60 -0.09", "Ga 35 (4 O) 3.09 0.09 0.08", "O 84 (InGa2) 3.10 0.22 0.02", "In 2 (6 O, was 5 O) 3.10 -0.11 0.16", "Ga 36 (5 O) 3.15 0.03 0.02", "O 134 (In2GaZn) 3.24 0.06 0.00", "In 9 (6 O) 3.32 -0.54 -0.01", "O 103 (GaZn3) 3.48 -0.24 0.03", "Ga 32 (4 O) 3.55 -0.10 0.01", "O 112 (InGaZn) 3.61 -0.22 -0.18", "Ga 43 (4 O) 3.78 -0.05 0.01", "O 160 (In2GaZn) 3.96 0.24 -0.04"]}, "initial-state_shifts_in_r²SCAN_of_the_cell's_95_O": {"mean_change_from_the_perfect_film_of_the_13_within_4_Å_eV": 0.04, "greatest_eV": {"here": 0.82, "at_the_same_sites_in_the_perfect_film": 0.76}, "number_over_+0.8_eV": {"here": 1, "at_the_same_sites_in_the_perfect_film": 0}}, "rough_addition_to_the_shifts_beside_the_defect_if_it_were_alone,_with_no_background_or_free_carriers,_as_a_point_charge_in_the_film's_calculated_static_permittivity_eV": 0.2, "mean_seconds_for_one_hole_on_16_vCPUs,_with_the_last_two_starting_from_r²SCAN's_orbitals": {"the start in PBEsol": 262, "r²SCAN": 519, "LAK": 564, "HSE06": 2884}, "run_times": ["r²SCAN ground state, with core levels and field gradients, in VASP, 2 runs (168 atoms): 459 to 799 s each on 16 vCPUs (AMD EPYC).", "single points with a core hole in r²SCAN, then LAK, then HSE06, in VASP, 2 runs (168 atoms): 3,445 to 5,019 s each on 16 vCPUs (AMD EPYC, Intel Xeon).", "LAK ground state, with core levels and field gradients, in VASP (168 atoms): 844 s on 16 vCPUs (Intel Xeon).", "HSE06 ground state, with core levels and field gradients, in VASP (168 atoms): 3,720 s on 16 vCPUs (AMD EPYC)."]}